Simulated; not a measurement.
{"formula": "SrLaON", "space_group": "Pbcm", "property": "refractive index and optical absorption", "method": {"name": "r²SCAN by independent particles, moved to HSE06's gap, without excitons, local fields, phonons or spin–orbit coupling", "program": "dft", "known_error": "In our tests on 54 crystals with direct gaps over 1.2 eV, it missed the refractive index measured below the gap by 3% on average, while Abbe numbers were about a quarter too high, and absorption near the edge was often only half the measured."}, "notes": ["r²SCAN misplaces the f levels of La, so the transitions from or to them are unreliable.", "The onsets share the error of HSE06's gap. In our tests on 150 semiconductors to which it gave 1 to 4 eV, HSE06 missed the measured gap by 0.3 eV on average, and was up to about 1 eV too narrow in ionic ones.", "The remaining notes are on the crystal's structure and ground state.", "The crystal's relaxation began in space group Pca2_1 with 16 atoms in the primitive cell, and ended within 0.03 Å of the higher symmetry of space group Pbcm.", "The gap in r²SCAN is typically 20 to 30% too narrow, by our tests."], "caution": "Some of these results are doubtful; see the notes after them.", "values": {"refractive_index_at_long_wavelengths": 2.17, "electronic_permittivity": 4.71, "refractive_index_at_589_nm": 2.33, "refractive_index_at_589_nm_by_polarisation": {"along a": 2.24, "along b": 2.38, "along c": 2.37}, "birefringence_at_long_wavelengths": 0.086, "birefringence_at_589_nm": 0.137, "abbe_number": null, "onset_of_direct_absorption_at_1_per_μm_eV": 2.41, "onset_above_band_gap_eV": 0.34, "onset_of_direct_absorption_at_10_per_μm_eV": 3.14, "direct_absorption_at_589_nm_per_μm": 0.016, "efficiency_of_an_ideal_solar_cell_0.5_μm_thick_by_direct_absorption_percent": 12.6}, "structure": {"cell": {"a": 8.695, "b": 7.348, "c": 5.251}, "sites": [["Sr", "4d", 0.1231, 0.0837, 0.25], ["La", "4d", 0.3729, 0.5777, 0.25], ["O", "4d", 0.1243, 0.4193, 0.25], ["N", "4d", 0.3827, 0.9103, 0.25]], "relaxed_in": "r²SCAN", "starting_structure": "a calculated one from the Open Quantum Materials Database"}, "ground_state": {"method": "r²SCAN", "program": "dft", "energy_above_hull_meV_per_atom": 74, "magnetic_order": "none"}, "notes_on_the_results": {"notes": ["Every transition is moved up by 0.72 eV, which makes the least direct gap 2.08 eV, as in HSE06. That is also its band gap, to within 0.02 eV.", "The transition across r²SCAN's least direct gap, at Γ, is forbidden or nearly so: its Kane energy 2|p|²/m is under 0.01 eV. The first transition at that point whose mean Kane energy is 1 eV or more lies 1.83 eV higher.", "Direct absorption that is under 1 per μm, but can still matter in a thick piece, begins at the least direct gap of 2.08 eV.", "Some polarisation reaches 1 per μm at 2.37 eV, and at 2.61 eV all of them do, a spread of 0.25 eV. By axis, it is first reached at 2.61 eV along a, 2.37 eV along b and 2.37 eV along c.", "Up to 9 eV, the mean ε₂, smoothed by 0.1 eV, has peaks of 4.1 at 4.6 eV and 4.6 at 6.2 eV.", "Light of 589 nm lies above the direct gap, so the index there is the real part of a complex one, which we haven't tested and which can change fast with the wavelength. The mean index rises by 0.2072 from 656 to 486 nm, for an Abbe number of 6.4, which doesn't count, since the crystal absorbs at or near those wavelengths.", "Sunlight (AM1.5G) offers 13.0 mA/cm² above the band gap of 2.07 eV, of which a film 500 nm thick on a mirror, with no reflection at its front, absorbs 7.8. With only the radiative loss of a perfect absorber with that gap, a film's efficiency would be 12.6%."]}, "run_times": {"this_property": ["HSE06 single point with band energies (16 atoms, 54 k-points, bands at 3 k-points): 39 s on 16 vCPUs (AMD EPYC).", "r²SCAN single point with independent-particle optics (16 atoms, 48 k-points, 24-point k-mesh for the optics, 196 bands, k·p interpolation between the k-points): 92 s on 4 vCPUs (AMD EPYC).", "r²SCAN single point with independent-particle optics (16 atoms, 48 k-points, 1 k-point for the optics, 91 empty bands): 24 s on 4 vCPUs (AMD EPYC).", "Together these used 18 vCPU-minutes."]}}